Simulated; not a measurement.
{"material": "amorphous SiO₂/largely crystalline HfO₂ with an oxide layer of 50% Nb and 50% Y", "family": "dipole layers between amorphous silica and largely crystalline hafnia", "design": {"dopant": "Nb", "codopant": "Y", "share": 50}, "added_cations_1e14_per_cm2": {"Nb": 3.63, "Y": 3.63}, "method": "Learned potentials made this structure. NEP89 quenched the two films, and PET-MAD relaxed them, and then, with every mass set to 25 u, melted the middle of the stack at 5000 K, held it at 3200 K for 4.5 ps, cooled it to 1400 K in 9 ps and then to 100 K, and relaxed it. r²SCAN at 500 eV (PAW, Γ point, dipole correction) then relaxed it for up to 12 steps, towards 0.12 eV/Å. Atoms tagged 0 stayed where the potentials put them, and those tagged 2 moved as one body. The undoped stacks' and crystalline oxides' values were calculated beforehand in the DFT code, with the same PAW files. A threshold shift is the vacuum step of a blank, which is the same stack with a layer of HfO₂, less this stack's.", "check_against_measurements": "This method missed its check: for six elements, differences between mean shifts were 0.32 V off, where 0.25 was allowed and predicting no change gives 0.44. That supports a large change's direction, and not its size. The other quantities are unchecked. No measured shift was compared for Nb. Measured with Y alone, in other stacks: −0.14 V for 0.1 nm of its oxide, and −0.22 V for 0.7 nm (Zheng et al., IEEE Transactions on Electron Devices, 2022).", "limits": "There is no silicon channel, gate metal or fixed charge, and the layer was put at the interface by hand. The potentials have no explicit long-range electrostatics. PET-MAD's energies favour large dipoles more than r²SCAN's do, so it probably exaggerates differences between layers. The slab's free faces can set its gap. The melt's height is fixed by an assumed volume for each oxide, which the added thickness mostly repeats.", "note": "This is one small glass. Its step scatters from glass to glass by 0.6 to 1.2 V, depending on the layer, so only the mean of many is a prediction. A state's shares are as the DFT code divides it among the atoms, and another division would give other shares.", "zero_of_the_shifts": "The blank only adds HfO₂ to HfO₂, which should shift nothing, yet its vacuum step lies 0.26 ± 0.05 V from that of the stack with no layer, for an unknown cause. So the zero of these shifts is unsure by about that much, and those from the blank were mostly more negative than the measured ones. This layer's mean shift is negative from the blank and positive from the stack with no layer, so the calculation doesn't show which way it moves a threshold.", "threshold_shift_of_all_cells_V": {"mean": -0.158, "standard_error": 0.061, "cells": 126, "mean_from_the_stack_with_no_layer": 0.104}, "r2SCAN": {"vacuum_step_hafnia_less_silica_eV": -1.344, "slab_gap_eV": 2.9, "highest_filled_state_shares": {"O": 0.95, "Si": 0.0, "Hf": 0.04, "Y": 0.0, "Nb": 0.0}, "lowest_empty_state_shares": {"O": 0.3, "Si": 0.01, "Hf": 0.03, "Y": 0.01, "Nb": 0.65}, "threshold_shift_V": -0.659, "largest_force_left_eV_per_angstrom": 0.091, "dopants": {"Nb": {"effective_coordination_number": 5.43, "oxygen_bond_angstrom": 1.953, "share_of_its_oxygens_on_Si": 0.37, "share_of_its_oxygens_on_Hf": 0.42}, "Y": {"effective_coordination_number": 5.24, "oxygen_bond_angstrom": 2.273, "share_of_its_oxygens_on_Si": 0.65, "share_of_its_oxygens_on_Hf": 0.45}}, "Si_O_Si_bridges": 40, "oxygens_on_one_Si": 16, "O_O_bonds": 0}, "structure_from_the_learned_potentials": {"cell_angstrom": [10.5, 10.5, 30.0], "elements": "O O Si O Si Si Si O O O O Si O O O O O O O Si O Si O Si O Si Si O O Si O Si O O O O O Si O O Si O Si Si O O Si O O O O Si Si O O O Si O Si O O O O O O O O Si O Si Si O Hf O O Hf O Hf O O Hf O Hf O O O O O Hf Hf O O Hf O O O O Hf O O Hf O O O O O O O Hf Hf O O O O Hf O Hf O Hf Hf O O Hf Hf Hf O O Hf O O Hf O Hf O O O O Hf O Hf O O O O Y Nb O O Y O Nb O O Y O O O Y O O O O O Nb Nb O O O", "tags": "011100011011011010010101011011011011110001000101111110110001100010011101221111111222212112211211212112111122122121222221122211212222211122112121111111111111111111111111", "positions_angstrom": [[1.367, 3.552, 9.108], [1.115, 4.824, 11.321], [6.754, 4.956, 9.689], [4.914, 5.175, 13.013], [2.68, 0.043, 7.313], [1.785, 3.06, 7.612], [7.221, 2.867, 5.997], [3.77, 0.022, 12.107], [8.706, 8.89, 10.92], [1.906, 1.447, 7.545], [6.19, 9.45, 11.453], [4.668, 9.179, 11.959], [5.672, 4.278, 8.7], [8.846, 10.329, 14.118], [3.591, 2.203, 13.388], [3.459, 10.0, 8.659], [8.59, 4.141, 21.245], [0.466, 3.497, 6.687], [2.461, 7.602, 8.639], [1.461, 5.25, 14.847], [6.526, 1.433, 5.596], [9.874, 0.645, 13.122], [8.234, 2.994, 7.349], [7.471, 9.941, 10.632], [9.153, 5.465, 6.619], [3.486, 6.77, 16.454], [3.172, 9.727, 16.632], [6.089, 9.77, 6.83], [7.57, 1.042, 10.955], [3.689, 1.613, 11.877], [8.081, 5.749, 8.938], [10.351, 8.975, 10.903], [2.353, 2.212, 11.128], [5.876, 3.805, 6.21], [2.676, 6.568, 17.871], [0.565, 7.575, 11.428], [5.746, 5.892, 10.669], [2.082, 3.733, 10.559], [10.291, 7.312, 7.932], [7.688, 7.738, 7.407], [4.943, 3.433, 7.52], [3.003, 5.614, 15.388], [8.811, 6.591, 7.74], [9.366, 3.856, 6.467], [3.839, 0.305, 6.165], [3.88, 8.438, 10.759], [5.399, 0.698, 6.562], [3.604, 4.348, 10.612], [1.098, 6.199, 13.586], [6.82, 9.641, 19.205], [1.586, 3.712, 14.374], [1.438, 6.295, 11.999], [6.622, 2.327, 11.336], [5.242, 8.067, 8.62], [7.23, 3.675, 10.61], [3.386, 4.35, 19.433], [3.756, 8.474, 9.191], [8.5, 3.417, 5.077], [6.584, 8.789, 7.997], [6.57, 2.625, 12.951], [0.818, 2.052, 16.407], [1.533, 9.385, 7.016], [3.312, 3.668, 7.31], [7.314, 9.8, 9.046], [9.224, 2.121, 12.863], [0.505, 9.265, 9.409], [5.182, 1.82, 7.752], [8.687, 9.349, 15.434], [5.044, 2.023, 11.038], [4.346, 5.499, 11.507], [1.046, 8.33, 8.195], [10.473, 10.286, 11.861], [8.548, 9.672, 23.388], [5.05, 0.607, 24.916], [7.371, 7.094, 18.83], [3.517, 8.057, 20.862], [5.23, 9.504, 21.256], [6.749, 2.928, 20.814], [8.571, 6.823, 21.041], [5.071, 4.08, 21.378], [1.443, 0.068, 19.557], [10.295, 5.54, 23.107], [1.543, 4.42, 23.392], [3.298, 0.284, 23.104], [3.296, 5.531, 23.098], [1.825, 6.97, 20.612], [10.298, 0.289, 23.096], [8.399, 1.666, 20.568], [10.261, 2.71, 20.76], [6.797, 7.007, 24.489], [1.545, 0.606, 24.917], [8.819, 2.235, 17.499], [5.078, 0.2, 19.457], [1.543, 3.048, 24.866], [1.702, 1.693, 20.843], [10.259, 9.302, 19.073], [5.042, 3.049, 24.87], [7.07, 3.334, 17.478], [3.295, 3.005, 22.91], [3.475, 2.726, 15.943], [8.543, 0.597, 18.733], [8.544, 5.859, 24.923], [0.425, 5.494, 16.085], [3.528, 1.748, 18.778], [10.354, 6.629, 19.044], [1.302, 9.454, 21.248], [10.296, 8.262, 22.91], [6.796, 8.261, 22.906], [6.9, 8.108, 20.701], [10.297, 7.01, 24.495], [5.047, 5.858, 24.912], [8.587, 4.761, 17.392], [10.298, 3.013, 22.909], [8.602, 9.345, 21.238], [3.297, 7.004, 24.485], [3.297, 8.257, 22.901], [10.298, 1.756, 24.49], [6.798, 0.288, 23.099], [6.798, 1.754, 24.494], [3.411, 2.906, 20.871], [7.782, 5.152, 13.614], [8.548, 0.606, 24.916], [1.546, 9.671, 23.388], [3.297, 1.754, 24.494], [10.199, 8.105, 20.768], [6.568, 1.661, 18.642], [8.546, 8.301, 24.862], [1.544, 5.34, 19.445], [5.046, 8.299, 24.86], [8.549, 3.048, 24.864], [5.046, 4.416, 23.391], [6.798, 5.536, 23.1], [8.547, 4.423, 23.394], [1.653, 4.01, 17.693], [5.064, 1.641, 20.855], [6.934, 4.24, 19.301], [1.549, 8.3, 24.861], [5.048, 9.67, 23.388], [4.644, 9.758, 17.377], [8.546, 5.513, 19.479], [1.549, 5.858, 24.918], [10.24, 4.085, 19.213], [6.792, 3.009, 22.913], [1.474, 4.215, 21.195], [0.664, 7.928, 17.322], [10.249, 3.686, 17.01], [4.852, 8.262, 13.246], [6.87, 3.154, 15.407], [6.515, 8.383, 17.292], [2.844, 8.222, 16.005], [1.937, 1.843, 14.948], [1.873, 9.87, 17.62], [0.774, 0.899, 13.881], [4.886, 3.516, 14.439], [10.41, 1.342, 19.187], [5.119, 7.082, 20.466], [9.512, 3.471, 15.254], [6.17, 6.884, 14.074], [5.13, 4.042, 17.252], [8.171, 10.031, 16.873], [3.046, 6.454, 11.818], [10.039, 8.569, 15.719], [5.105, 6.88, 16.21], [3.486, 3.312, 17.733], [8.173, 3.415, 13.953], [3.338, 9.662, 19.672], [2.985, 0.283, 15.445], [7.432, 8.29, 15.204]]}, "structure_after_r2SCAN": {"cell_angstrom": [10.5, 10.5, 30.0], "elements": "O O Si O Si Si Si O O O O Si O O O O O O O Si O Si O Si O Si Si O O Si O Si O O O O O Si O O Si O Si Si O O Si O O O O Si Si O O O Si O Si O O O O O O O O Si O Si Si O Hf O O Hf O Hf O O Hf O Hf O O O O O Hf Hf O O Hf O O O O Hf O O Hf O O O O O O O Hf Hf O O O O Hf O Hf O Hf Hf O O Hf Hf Hf O O Hf O O Hf O Hf O O O O Hf O Hf O O O O Y Nb O O Y O Nb O O Y O O O Y O O O O O Nb Nb O O O", "tags": "011100011011011010010101011011011011110001000101111110110001100010011101221111111222212112211211212112111122122121222221122211212222211122112121111111111111111111111111", "positions_angstrom": [[1.367, 3.552, 9.108], [1.25, 4.852, 11.326], [6.791, 4.958, 9.649], [5.139, 5.237, 12.941], [2.68, 0.043, 7.313], [1.785, 3.06, 7.612], [7.221, 2.867, 5.997], [3.957, 0.123, 12.138], [8.83, 8.969, 10.968], [1.906, 1.447, 7.545], [6.316, 9.527, 11.456], [4.792, 9.243, 11.952], [5.672, 4.278, 8.7], [9.389, 10.484, 14.148], [3.978, 2.394, 13.292], [3.459, 10.0, 8.659], [9.331, 4.268, 21.119], [0.466, 3.497, 6.687], [2.461, 7.602, 8.639], [1.94, 5.399, 14.794], [6.526, 1.433, 5.596], [10.35, 0.752, 13.074], [8.234, 2.994, 7.349], [7.591, 9.986, 10.611], [9.153, 5.465, 6.619], [4.036, 6.95, 16.315], [3.809, 9.913, 16.513], [6.089, 9.77, 6.83], [7.796, 1.077, 10.877], [3.931, 1.703, 11.822], [8.081, 5.749, 8.938], [10.472, 8.988, 10.926], [2.551, 2.255, 11.103], [5.876, 3.805, 6.21], [3.295, 6.718, 17.755], [0.665, 7.57, 11.415], [5.84, 5.938, 10.602], [2.19, 3.76, 10.528], [10.291, 7.312, 7.932], [7.688, 7.738, 7.407], [4.943, 3.433, 7.52], [3.47, 5.861, 15.239], [8.811, 6.591, 7.74], [9.366, 3.856, 6.467], [3.839, 0.305, 6.165], [3.94, 8.549, 10.759], [5.399, 0.698, 6.562], [3.708, 4.393, 10.57], [1.349, 6.281, 13.576], [7.5, 9.755, 19.098], [2.072, 3.863, 14.348], [1.6, 6.332, 11.976], [6.863, 2.356, 11.283], [5.242, 8.067, 8.62], [7.375, 3.714, 10.531], [4.106, 4.513, 19.287], [3.756, 8.474, 9.191], [8.5, 3.417, 5.077], [6.584, 8.789, 7.997], [6.946, 2.632, 12.884], [1.362, 2.154, 16.289], [1.533, 9.385, 7.016], [3.312, 3.668, 7.31], [7.314, 9.8, 9.046], [9.64, 2.186, 12.773], [0.505, 9.265, 9.409], [5.182, 1.82, 7.752], [9.251, 9.405, 15.365], [5.284, 2.06, 10.976], [4.48, 5.526, 11.478], [1.046, 8.33, 8.195], [10.772, 10.282, 11.844], [9.301, 9.793, 23.269], [5.803, 0.728, 24.797], [8.076, 7.22, 18.719], [4.232, 8.203, 20.743], [5.946, 9.633, 21.151], [7.461, 3.036, 20.707], [9.275, 6.949, 20.932], [5.802, 4.219, 21.25], [2.15, 0.191, 19.466], [11.048, 5.66, 22.988], [2.296, 4.541, 23.273], [4.051, 0.405, 22.985], [4.049, 5.652, 22.979], [2.558, 7.091, 20.482], [11.051, 0.41, 22.977], [9.107, 1.791, 20.473], [10.979, 2.837, 20.64], [7.55, 7.128, 24.37], [2.298, 0.727, 24.798], [9.494, 2.335, 17.425], [5.783, 0.342, 19.357], [2.296, 3.169, 24.748], [2.449, 1.831, 20.699], [10.989, 9.398, 18.973], [5.795, 3.17, 24.752], [7.749, 3.422, 17.373], [4.048, 3.126, 22.791], [4.021, 2.878, 15.831], [9.225, 0.698, 18.66], [9.297, 5.98, 24.804], [0.98, 5.604, 16.101], [4.316, 1.928, 18.644], [11.045, 6.738, 18.96], [2.051, 9.56, 21.14], [11.049, 8.383, 22.791], [7.549, 8.382, 22.787], [7.619, 8.238, 20.59], [11.05, 7.13, 24.376], [5.8, 5.979, 24.793], [9.207, 4.862, 17.3], [11.051, 3.134, 22.79], [9.345, 9.481, 21.102], [4.05, 7.125, 24.366], [4.05, 8.378, 22.782], [11.051, 1.877, 24.371], [7.551, 0.409, 22.98], [7.55, 1.875, 24.375], [4.145, 3.065, 20.741], [7.876, 5.101, 13.758], [9.301, 0.727, 24.797], [2.3, 9.792, 23.269], [4.05, 1.875, 24.376], [10.922, 8.2, 20.662], [7.268, 1.774, 18.573], [9.299, 8.422, 24.743], [2.244, 5.473, 19.308], [5.799, 8.42, 24.741], [9.302, 3.169, 24.745], [5.799, 4.537, 23.272], [7.55, 5.656, 22.981], [9.3, 4.544, 23.275], [2.346, 4.098, 17.571], [5.771, 1.766, 20.769], [7.608, 4.341, 19.198], [2.302, 8.42, 24.742], [5.801, 9.791, 23.269], [5.291, 9.921, 17.225], [9.221, 5.628, 19.36], [2.302, 5.979, 24.799], [10.929, 4.185, 19.056], [7.545, 3.13, 22.794], [2.197, 4.345, 21.057], [1.276, 8.1, 17.231], [10.915, 3.786, 16.913], [5.03, 8.299, 13.217], [7.449, 2.874, 15.361], [7.12, 8.475, 17.204], [3.42, 8.415, 15.909], [2.492, 1.978, 14.812], [2.531, 10.074, 17.516], [1.303, 1.071, 13.71], [5.487, 3.596, 14.334], [11.096, 1.438, 19.115], [5.833, 7.237, 20.319], [10.011, 3.636, 15.149], [6.535, 7.034, 13.963], [5.832, 4.198, 16.994], [8.81, 10.065, 16.827], [3.196, 6.502, 11.759], [10.604, 8.602, 15.599], [5.649, 7.024, 16.087], [4.21, 3.486, 17.599], [8.62, 3.409, 13.954], [4.051, 9.799, 19.543], [3.582, 0.45, 15.311], [7.952, 8.402, 15.084]]}, "run_times": ["melt and quench of 2 cells with the learned potential PET-MAD, 64 runs (168 atoms): 2,430 to 6,181 s each on 4 vCPUs (AMD EPYC, Intel Xeon).", "r²SCAN relaxation, 128 runs (168 atoms): 105 to 1,023 s each on 16 vCPUs (AMD EPYC, Intel Xeon).", "HSE06 single point, 4 runs (168 atoms): 433 to 1,474 s each on 16 vCPUs (AMD EPYC, Intel Xeon)."]}